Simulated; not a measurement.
{"formula": "Ra3Sc2O5F2", "space_group": "I4/mmm", "property": "electric field gradients and quadrupole couplings", "method": {"name": "r²SCAN", "program": "dft", "known_error": "In our tests on 74 crystals, 83 quadrupole couplings of various elements lay typically 10% from the measured ones, and within 25% four times in five, though small ones can be far off."}, "notes": ["The gradients are for atoms at rest. Vzz is the tensor's principal value of largest size. A coupling is the size of eQVzz/h, for the isotope's tabulated quadrupole moment Q (Stone, IAEA, INDC(NDS)-0833, 2021). A site's number counts its element's sites in the structure's order.", "We haven't compared a gradient at Ra1 and Ra2 with measurement, so the known error doesn't cover it.", "The values leave out spin–orbit coupling.", "The remaining notes are on the crystal's structure and ground state.", "Nearly all the compounds of Ra from which the hull is built are copies of like elements' compounds, so a missing competing phase is likelier than usual.", "The gap in r²SCAN is typically 20 to 30% too narrow, by our tests."], "caution": "Some of these results are doubtful; see the notes after them.", "values": {"sites": {"Ra1": {"Vzz_1e21_V_per_m2": 3.64, "asymmetry": 0.0}, "Ra2": {"Vzz_1e21_V_per_m2": -6.85, "asymmetry": 0.0}, "Sc": {"Vzz_1e21_V_per_m2": 4.56, "asymmetry": 0.0, "Vzz_axis": "along c (towards a neighbouring O)", "isotope": "45Sc", "quadrupole_coupling_size_MHz": 24.3, "highest_NQR_line_MHz": 5.2}, "O1": {"Vzz_1e21_V_per_m2": -0.35, "asymmetry": 0.0, "isotope": "17O", "quadrupole_coupling_size_MHz": 0.216, "highest_NQR_line_MHz": 0.065}, "O2": {"Vzz_1e21_V_per_m2": 0.94, "asymmetry": 0.85, "isotope": "17O", "quadrupole_coupling_size_MHz": 0.582, "highest_NQR_line_MHz": 0.158}, "F": {"Vzz_1e21_V_per_m2": 0.96, "asymmetry": 0.0}}}, "structure": {"cell": {"a": 4.199, "c": 22.767}, "sites": [["Ra", "2a", 0, 0, 0], ["Ra", "4e", 0, 0, 0.1754], ["Sc", "4e", 0, 0, 0.4116], ["O", "2b", 0, 0, 0.5], ["O", "8g", 0, 0.5, 0.0995], ["F", "4e", 0, 0, 0.3037]], "relaxed_in": "r²SCAN", "starting_structure": "a guess, made by putting other elements into another crystal's structure, with its cell estimated from like compounds, by learned potentials and a fit to DFT's volumes"}, "ground_state": {"method": "r²SCAN", "program": "dft", "energy_above_hull_meV_per_atom": 0, "magnetic_order": "none"}, "notes_on_the_results": {"notes": ["Where the asymmetry is near 1, Vzz's sign and axis say little."]}, "run_times": {"this_property": ["r²SCAN single point with electric field gradients (12 atoms, 243 k-points): 23 s on 4 vCPUs (Intel Xeon)."]}}